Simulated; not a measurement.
{"formula": "Be2C", "space_group": "Fm-3m", "property": "relaxed structure and ground state", "method": {"name": "r²SCAN+D3", "program": "dft", "in_general": "The crystal is relaxed with density functional theory in a plane-wave PAW code, using r²SCAN+D3, with spin. That is r²SCAN, a meta-GGA functional, with the D3(BJ) correction for dispersion forces. DFT starts from a learned potential's guess (PET-MAD or PET-OMat) where that lies near the starting structure, and from the starting structure too where the guess goes far. A few collinear magnetic orders are tried wherever a moment survives, and the relaxation keeps the starting symmetry unless such an order lowers it. All this is at 0 K, for perfectly ordered crystals, without zero-point energy, spin–orbit coupling or a Hubbard U. D3 adds an attraction between pairs of atoms, whose strength goes by their elements and their numbers of neighbours. It is used with Becke–Johnson damping and without its three-body term. D4 has one, but its pair terms differ too, since they depend on charges and have other fitted numbers. In the binding between layers, chains or molecules, that difference outweighed the triples in about half of 38 crystals that we compared. For some elements the pairs' strength can change abruptly with the number of neighbours, which put steps of up to 75 meV per atom in the energies of their measured crystals as we scaled the cells. Such steps turned up with Cr, Mn, Fe, Co, Ni, Ge, Mo, Tc, Ru, Pd, In, Sn, W, Re, Tl and Pb, though seldom with some of them."}, "structure": {"cell": {"a": 4.296}, "sites": [["Be", "8c", 0.25, 0.25, 0.25], ["C", "4a", 0, 0, 0]], "relaxed_in": "r²SCAN+D3", "starting_structure": "a measured one from the Crystallography Open Database", "before_relaxation": {"space_group": "Fm-3m", "cell": {"a": 4.33}, "sites": [["Be", "8c", 0.25, 0.25, 0.25], ["C", "4a", 0, 0, 0]]}}, "values": {"volume_Å3_per_atom": 6.61, "density_g_per_cm3": 2.52, "formation_energy_eV_per_atom": -0.299, "band_gap_eV": 1.54, "least_direct_gap_eV": 4.68, "magnetic_order": "none"}, "measured": ["Measured at an unlisted temperature: a = 4.330 Å (Wyckoff, Crystal Structures, volume 1, 1963; COD 9009053). The relaxed volume is 2.3% smaller."], "notes_on_the_results": {"notes": ["Relaxed Be₂C: space group Fm-3m, 3 atoms in the primitive cell, 6.61 Å³ per atom, 2.52 g/cm³", "Neighbours: Be has 4 C at 1.86 Å [BeC₄ tetrahedron]. C has 8 Be at 1.86 Å [CBe₈ cube]. The shortest Be–Be distance is 2.15 Å.", "Formation energy: −0.299 eV per atom, from hcp Be (space group P6_3/mmc) and graphite (space group P6_3/mmc).", "Magnetism: no moments survive from a start with parallel spins.", "Band gap (r²SCAN+D3): 1.54 eV, indirect, from Γ to X. The least direct gap is 4.68 eV, at Γ."]}, "run_times": {"this_calculation": ["r²SCAN+D3 single point, 2 runs (3 atoms): 1 s (12×12×12 k-mesh) and 3 s (432 k-points, spin-polarised) on 4 vCPUs.", "r²SCAN+D3 relaxation (3 atoms, 432 k-points, 5 steps): 1 s on 4 vCPUs (AMD EPYC).", "r²SCAN+D3 single point with band energies, 4 runs (3 atoms, 432 k-points): from 1 s (bands at 108 k-points) to 1 s (bands at 11 k-points) on 4 vCPUs, summing to 4 s.", "s-dftd3, D3 dispersion energies at several volumes (3 atoms): 1 s on 4 vCPUs (AMD EPYC).", "Together these used 40 vCPU-seconds."]}}